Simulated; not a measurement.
{"material": "amorphous Ge₂₅Si₂₅Te₅₀", "nominal_atomic_percent": {"Ge": 25.0, "Si": 25.0, "Te": 50.0}, "how_its_cells_were_made": "A learned potential (a NEP) cooled 6 melts of about 100 atoms (starting temperature 1200 K) at 0.7 K/ps, under 0.3 GPa, and another, PET-MAD, annealed them. VASP, in r²SCAN+rVV10 without spin, then relaxed each glass's atoms and volume at 0 K. The melts were cooled under a load, which was chosen to bring six trial glasses near their measured densities. So fast a quench leaves more disorder than a real glass has, and the composition may really crystallise or unmix.", "cells": 6, "density": {"method": "The volume that VASP's r²SCAN+rVV10 gave after the learned potential's quench.", "known_error": "It was about 4% under the measured density in 32 chalcogenide glasses and films.", "g_per_cm3": 4.74}, "thermal_conductivity": {"method": "Calculated by the harmonic theory of Allen and Feldman, in r²SCAN+rVV10 without spin, by our plane-wave PAW DFT code. That relaxed each cell's atoms again at its volume, to 0.003 eV/Å, and found its force constants by perturbation theory, at 300 eV and Γ. They were interpolated to 4×4×4 wavevectors, with the long-ranged forces of the Born charges. Those forces are left out in cells 3 and 6, where the filled and empty levels at that k-point, which may be a defect's, lie within 0.5 eV, and the levels there are smeared by 0.05 eV. A mode's diffusivity sums its couplings to the others by the heat flux, and we gave that sum's delta function a Gaussian's standard deviation of 0.38 to 0.39 meV, which is four spacings of the lower half of the modes. The modes have Bose–Einstein statistics, and the structure is frozen at every temperature. Anharmonicity, the long free paths of sound waves, any electrons' heat and a film's interfaces are left out.", "known_error": "It usually reads low, and it failed its check on changes. For about 35 chalcogenide glasses and films at room temperature, it gave a median of about 0.75 of the measured value, and 0.6 to 1.15 for eight in ten. Most bulk selenides read about 0.7, as did Ge₂Sb₂Te₅, the best-measured film, while one laboratory's films and two Te-rich glasses mostly read high. It followed the changes among bulk Ge–Ga–Se glasses, but among like tellurides it did worse than assuming none. Other temperatures are unchecked, and many such glasses soften or crystallise below 600 K.", "numerical_tests": "In tests on about ten chalcogenide cells, another k-point moved the value at 300 K by up to 4%, and the recommended 500 eV by about 1% at most. Leaving out the Born charges' forces lowered it by 2 to 6%. VASP's force constants, with our own sum, gave 7% more in one cell. Twice the atoms moved GeSe₂'s by −1 ± 3%.", "at_300_k_w_per_m_k": 0.148, "its_standard_error_over_the_cells": 0.006, "by_cell_at_300_k_w_per_m_k": {"1": 0.167, "2": 0.124, "3": 0.157, "4": 0.145, "5": 0.149, "6": 0.146}, "thermal_diffusivity_at_300_k_mm2_per_s": 0.12, "by_temperature_w_per_m_k": {"100 K": 0.135, "150 K": 0.142, "200 K": 0.146, "250 K": 0.147, "300 K": 0.148, "400 K": 0.149, "500 K": 0.149, "600 K": 0.15}}, "minimum_thermal_conductivity": {"method": "Cahill and Pohl's formula, for comparison, with the speeds of sound from Voigt's averages of VASP's r²SCAN+rVV10 elastic constants. For those a learned potential proposed how the ions follow a strain.", "known_error": "It reads high. For about 35 chalcogenides, the value at 300 K was a median 1.3 times the measured one, and 1.1 to 2.1 for eight in ten. Such cells' Young's moduli average about 14% under the measured ones, so the speeds are probably a little low.", "longitudinal_and_transverse_speeds_km_per_s": [2.83, 1.59], "at_300_k_w_per_m_k": 0.33, "at_high_temperature_w_per_m_k": 0.34}, "thermodynamics": {"method": "Our harmonic sums over the same r²SCAN+rVV10 modes of our DFT code, at constant volume.", "known_error": "They weren't checked against measurements. They leave out anharmonicity, expansion, the glass transition and the configurational entropy.", "heat_capacity_j_per_g_k": {"100 K": 0.186, "150 K": 0.222, "200 K": 0.242, "250 K": 0.253, "300 K": 0.261, "400 K": 0.269, "500 K": 0.273, "600 K": 0.275}, "vibrational_entropy_at_300_k_j_per_k_and_mole_of_atoms": 39.8, "zero_point_energy_mev_per_atom": 30.2}, "vibrations": {"method": "Our sums over the same harmonic r²SCAN+rVV10 modes and Allen–Feldman diffusivities of our DFT code, with the cells pooled. A participation ratio is 1 where all atoms share a mode's energy equally.", "known_error": "They weren't checked against measurements. In four cells of various glasses, VASP's wavenumbers agreed within about 5 cm⁻¹ (root mean square). So small a cell describes the lowest band poorly, and overstates a localised mode's participation ratio.", "columns": ["per cent of the modes", "their mean diffusivity in mm²/s", "per cent of the conductivity at 300 K", "their mean participation ratio at Γ", "per cent of the infrared intensity at Γ, by the Born charges of cells 1, 2, 4 and 5"], "by_wavenumber_per_cm": {"0 to 50": [15.7, 0.311, 43.7, 0.32, 3.7], "50 to 100": [28.9, 0.165, 42.5, 0.38, 10.1], "100 to 150": [13.8, 0.066, 8.0, 0.24, 15.2], "150 to 200": [10.7, 0.029, 2.6, 0.12, 14.0], "200 to 250": [8.2, 0.02, 1.4, 0.09, 11.5], "250 to 300": [3.4, 0.007, 0.2, 0.06, 6.0], "300 to 350": [7.0, 0.016, 0.8, 0.05, 21.6], "350 to 400": [7.5, 0.014, 0.7, 0.06, 13.7], "400 to 450": [2.3, 0.005, 0.1, 0.05, 2.5], "450 to 500": [2.3, 0.002, 0.0, 0.04, 1.6], "500 to 550": [0.2, 0.002, 0.0, 0.04, 0.2]}}, "dielectric_response": {"method": "Perturbation theory in r²SCAN+rVV10 by our DFT code, on one shifted k-point, with the ions' part from the harmonic modes at Γ. One soft mode can dominate that part in a cell, so these are medians over cells 1, 2, 4 and 5.", "known_error": "These weren't checked against measurements, and defect levels in a quenched cell's gap can inflate them. In 99 chalcogenide cells the electronic constant was a median 6% above that of a method in VASP, and the static one 9%. In cells 1, 2, 4 and 5, the program warned that the k-points may be too few for this response.", "electronic_dielectric_constant": 13.2, "static_dielectric_constant": 21.4, "mean_born_charges_e": {"Ge": 1.58, "Si": 1.19, "Te": -1.39}}, "run_times": ["r²SCAN+rVV10 relaxation, perturbation theory with a field and Allen–Feldman sums in our DFT code, 4 runs (100 atoms): 898 to 1,050 s each on 16 vCPUs (AMD EPYC).", "r²SCAN+rVV10 relaxation, perturbation theory and Allen–Feldman sums in our DFT code, 2 runs (100 atoms): 921 to 965 s each on 16 vCPUs (AMD EPYC)."]}